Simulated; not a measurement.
{"formula": "LiSrAl3N4", "space_group": "P-1", "property": "relaxed structure and ground state", "method": {"name": "PBE", "program": "VASP 6.6.1", "in_general": "The crystal is relaxed with density functional theory in VASP, a plane-wave PAW code, using PBE, a GGA functional, with spin. DFT starts from a learned potential's guess (PET-MAD or PET-OMat) where that lies near the starting structure, and from the starting structure too where the guess goes far. A few collinear magnetic orders are tried wherever a moment survives, and the relaxation keeps the starting symmetry unless such an order lowers it. All this is at 0 K, for perfectly ordered crystals, without zero-point energy, spin–orbit coupling, a Hubbard U or long-range dispersion forces. VASP gives the energies, forces and stresses, and our own optimiser moves the atoms and the cell, with the stress corrected for the finite cutoff."}, "structure": {"cell": {"a": 5.879, "b": 7.527, "c": 9.987, "alpha": 83.65, "beta": 76.83, "gamma": 79.59}, "sites": [["Li", "2i", 0.0314, 0.1739, 0.3881], ["Li", "2i", 0.2896, 0.3202, 0.8553], ["Sr", "2i", 0.4754, 0.1161, 0.1289], ["Sr", "2i", 0.4955, 0.3661, 0.3732], ["Al", "2i", 0.0307, 0.9387, 0.1245], ["Al", "2i", 0.0523, 0.4539, 0.6236], ["Al", "2i", 0.0639, 0.7034, 0.867], ["Al", "2i", 0.3214, 0.0568, 0.6002], ["Al", "2i", 0.3245, 0.5598, 0.1019], ["Al", "2i", 0.3313, 0.7916, 0.3527], ["N", "2i", 0.1143, 0.417, 0.2201], ["N", "2i", 0.127, 0.145, 0.9958], ["N", "2i", 0.1508, 0.6321, 0.4717], ["N", "2i", 0.1592, 0.9091, 0.7387], ["N", "2i", 0.3019, 0.7909, 0.1676], ["N", "2i", 0.3311, 0.2951, 0.6438], ["N", "2i", 0.3371, 0.0232, 0.4115], ["N", "2i", 0.3493, 0.5688, 0.9074]], "relaxed_in": "PBE", "starting_structure": "a calculated one from the Materials Project", "before_relaxation": {"space_group": "P-1", "cell": {"a": 5.885, "b": 7.531, "c": 9.998, "alpha": 83.58, "beta": 76.82, "gamma": 79.55}, "sites": [["Li", "2i", 0.0327, 0.1745, 0.3875], ["Li", "2i", 0.2906, 0.3201, 0.8559], ["Sr", "2i", 0.4762, 0.1165, 0.1283], ["Sr", "2i", 0.4975, 0.3653, 0.3737], ["Al", "2i", 0.0309, 0.9382, 0.1246], ["Al", "2i", 0.052, 0.4543, 0.6234], ["Al", "2i", 0.0642, 0.7037, 0.867], ["Al", "2i", 0.3211, 0.0572, 0.6], ["Al", "2i", 0.3244, 0.559, 0.1023], ["Al", "2i", 0.3319, 0.7915, 0.3521], ["N", "2i", 0.1137, 0.4163, 0.2202], ["N", "2i", 0.1263, 0.1449, 0.9961], ["N", "2i", 0.1512, 0.6319, 0.4711], ["N", "2i", 0.1591, 0.9097, 0.7389], ["N", "2i", 0.302, 0.7906, 0.1673], ["N", "2i", 0.3308, 0.2953, 0.644], ["N", "2i", 0.338, 0.0226, 0.4116], ["N", "2i", 0.3492, 0.5691, 0.9077]]}}, "values": {"volume_Å3_per_atom": 11.72, "density_g_per_cm3": 3.64, "formation_energy_eV_per_atom": -1.144, "band_gap_eV": 2.92, "least_direct_gap_eV": 3.15, "magnetic_order": "none"}, "notes_on_the_results": {"notes": ["Relaxed LiSrAl₃N₄: space group P-1, 36 atoms in the primitive cell, 11.72 Å³ per atom, 3.64 g/cm³", "Neighbours: Li1 and Li2 have 4 N (3 at 1.99 to 2.11 and 1 at 2.36 to 2.38 Å) [LiN₄, with angles of 88 to 122°]. Sr1 and Sr2 have 8 N at 2.65 to 3.01 Å [SrN₈ cube]. Al1 and Al4 have 4 N at 1.87 to 1.98 Å and 2 Al at 2.64 to 2.66 Å [AlN₄, with angles of 93 to 119°]. Al2, Al3, Al5 and Al6 have 4 N at 1.88 to 1.98 Å and 1 Al at 2.65 to 2.67 Å [AlN₄, with angles of 93 to 119°]. N1 and N5 have 3 Al at 1.88 to 1.91 Å, 1 Li at 2.36 to 2.38 Å and 2 Sr at 2.77 to 3.01 Å. N2, N3, N4, N6, N7 and N8 have 3 Al at 1.87 to 1.98 Å, 1 Li at 1.99 to 2.11 Å and 2 Sr at 2.65 to 2.90 Å. The shortest Li–Al distance is 2.72 Å, Sr–Al 3.11 Å, Sr–Sr 3.20 Å, Li–Sr 3.24 Å and Li–Li 3.27 Å.", "Formation energy: −1.144 eV per atom, from bcc Li (space group Im-3m), fcc Sr (space group Fm-3m), fcc Al (space group Fm-3m) and N₂ molecules.", "Magnetism: no moments survive from a start with parallel spins.", "Band gap (PBE): 2.92 eV, indirect, from a point near k = (0.13, 0.33, 0.5) to the zone-boundary point k = (0.5, 0.5, 0.5). The least direct gap is 3.15 eV, at a point near k = (0.22, 0.39, 0.53). Here k is in the reciprocal axes of the conventional cell."]}, "run_times": {"this_calculation": ["The learned potential PET-MAD, first guess at the structure, which DFT may not use (36 atoms): 16 s on 4 vCPUs (AMD EPYC).", "VASP, PBE single point, 2 runs (36 atoms): 1.7 min (18 k-points, spin-polarised, light settings) and 3.4 min (60 k-points) on 32 vCPUs.", "The learned potential PET-OMat, finite-difference Hessian to precondition DFT's relaxation (36 atoms): 20 s on 4 vCPUs (Intel Xeon).", "VASP, PBE relaxation (36 atoms, 18 k-points, 3 steps): 4.3 min on 32 vCPUs (AMD EPYC).", "VASP, PBE single point with band energies (36 atoms, 24 k-points, bands at 201 k-points): 12 min on 32 vCPUs (AMD EPYC).", "Together these used 12 vCPU-hours."]}}